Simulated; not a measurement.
{"material": "R-3m YOF(0001) on Fm-3m Al(100)", "what": "A dielectric film's permittivity, and the inverse capacitance of its ideal interface, calculated in r²SCAN+rVV10", "check_against_measurements": "The interface capacitance from this method failed its check against measurements, so it is only an ideal, abrupt interface's and shouldn't be taken for a real device's. On six measured capacitors it did worse than guessing, being about 60 m²/F too low for two of amorphous Al₂O₃, for which sapphire stood in, and from 7 too low to 9 too high for the others. The permittivities were far better than guessing, but also missed the bars that were set beforehand: the static one through a few crystals with soft modes, and the electronic one narrowly.", "cell": {"method": "Both lattices are from r²SCAN+rVV10 in VASP, and the electrode is strained to fit the film. This is the pair's smallest fit, whose faces needn't be those that would grow. The learned potential PET-MAD, with D3's dispersion, relaxed 32 placings and chose the endings and how the two lie. r²SCAN+rVV10 in our DFT code then relaxed the stack to 0.01 eV/Å, within any symmetry that it nearly had, and with the electrode's last 3 Å held where that potential left it. The DFT runs have no spin. It wasn't searched for unstable modes, and nothing tests whether the two would react.", "film": {"bulk_lattice_lengths_A": [3.786, 3.786, 18.832], "atoms": 72, "thickness_between_outer_atoms_A": 24.0, "plane_at_the_interface_before_relaxing": "3 F"}, "electrode": {"bulk_lattice_lengths_A": [3.978, 3.978, 3.978], "atoms": 25, "thickness_between_outer_atoms_A": 8.7, "plane_at_the_interface_before_relaxing": "5 Al", "strain_in_the_plane": "−1.1% and −4.8%"}, "shortest_distance_across": "1.94 Å, from the electrode's Al to the film's F"}, "definitions": "The permittivity is along the film's normal. For a film of thickness t, 1/C per area is t/(ε ε₀) plus this one interface's inverse capacitance, and a capacitor's other interface adds its own. t counts from where the film would begin if all its atoms had the density of its middle, and each Å by which that plane is moved into the film adds 11.29/ε m²/F. A negative value only means that the film acts thinner than t. The added oxide thickness is the same quantity in Å of SiO₂. The electrode's imperfect screening is included. A small part of that, the Fermi level's rise within its bands, was worked out from its levels outside the program. Here t counts from 1.50 Å above the electrode's highest atom. Our DFT code's own output counts t from the input's dielectric_boundary, midway between the two sides, and lacks that small part, so it prints another value.", "with_relaxed_ions": {"method": "r²SCAN+rVV10, on 7×3 k-points with 0.15 eV of Gaussian smearing. A charged sheet over the film draws in 3×10¹² electrons per cm², and the values come from a straight line through the potential's change in the film. The ions relax in its field, at 0 K, with the film free along its normal and in shear but clamped in its plane. Constant forces cancel those that the first relaxation left.", "program": "Our DFT code (PAW, 500 eV)", "known_error": "The permittivity was a median of 4% from measurements at room temperature, on 39 crystals, but four of the five measured above 30 came out 18 to 110% too high. The inverse capacitance failed its check, and in trials on about 40 stacks a thicker film, a tighter relaxation or an electrode's finer k-mesh moved it by up to 0.8 m²/F, but for one that then fell into another structure.", "warnings": ["Some of these results are doubtful; see the notes after them."], "errors_from_the_lines_bend_and_any_leak_alone": {"permittivity": 0.8, "inverse_capacitance_m2_per_F": 1.0}, "static_permittivity": 11.3, "inverse_interface_capacitance_m2_per_F": 1.6, "added_oxide_thickness_A": 0.6, "notes_on_the_results": {"warnings": ["The gate stack's results may be inaccurate because the permittivity varies by 7.4% near the middle of the film. Use a thicker film of one material."]}}, "with_frozen_ions": {"method": "r²SCAN+rVV10, on 7×3 k-points with 0.15 eV of Gaussian smearing. A charged sheet over the film draws in 3×10¹² electrons per cm², and the values come from a straight line through the potential's change in the film. The ions are frozen.", "program": "Our DFT code (PAW, 500 eV)", "known_error": "The permittivity was 5% too high on average, against 36 measured crystals. This inverse capacitance wasn't compared with measurements. A k-mesh twice as fine moved it by up to 0.3 m²/F on ten electrodes. VASP repeated it within 0.5 on five of the six stacks that had a value in both codes.", "warnings": ["Some of these results are doubtful; see the notes after them."], "why_null": "The inverse capacitance's own estimated error is 1.7 m²/F.", "errors_from_the_lines_bend_and_any_leak_alone": {"permittivity": 0.1, "inverse_capacitance_m2_per_F": 2.0}, "electronic_permittivity": 3.11, "inverse_interface_capacitance_m2_per_F": null, "added_oxide_thickness_A": null, "notes_on_the_results": {"warnings": ["The gate stack's results may be inaccurate because the permittivity varies by 3.5% near the middle of the film. Use a thicker film of one material."]}}, "bulk_crystal": {"method": "The dielectric response of the film's bulk crystal in r²SCAN+rVV10, along the film's normal, at 0 K and in a fixed cell", "program": "our DFT code", "known_error": "Against measurements, the electronic value was 5% too high on average (41 crystals). The static one was a median of 5% off (43), but up to 60% too high where a mode is soft, and over three times too high in rutile.", "pressure_at_this_lattice_GPa": 0.0, "static_permittivity": 11.3, "electronic_permittivity": 3.11}, "structure": {"about": "As relaxed above. The first 72 atoms are the film's.", "cell_in_the_plane_A": [[3.786, 0.0], [-1.893, 9.836]], "symbols": "F Y O O Y F F Y O O Y F F Y O O Y F F Y O O Y F F Y O O Y F F Y O O Y F F Y O O Y F F Y O O Y F F Y O O Y F F Y O O Y F F Y O O Y F F Y O O Y F Al Al Al Al Al Al Al Al Al Al Al Al Al Al Al Al Al Al Al Al Al Al Al Al Al", "positions_A": "0.00 2.15 40.59; 1.89 3.24 39.53; 1.89 1.06 38.97; 1.89 3.24 37.28; 1.89 1.06 36.72; 0.00 2.15 35.68; 1.89 1.06 34.31; 0.00 2.15 33.27; 0.00 -0.03 32.71; 0.00 2.15 31.00; 1.89 3.24 30.44; 1.89 1.06 29.40; 1.89 3.24 28.04; 1.89 1.06 26.99; 0.00 2.15 26.44; 1.89 1.06 24.72; 0.00 2.15 24.17; 0.00 -0.04 23.13; 0.00 2.15 21.77; 1.89 3.25 20.73; 1.89 1.08 20.15; 1.89 3.31 18.46; 1.89 1.06 17.90; 0.00 2.14 17.01; 1.89 5.43 40.59; 0.00 6.52 39.53; 0.00 4.34 38.97; 0.00 6.52 37.28; 0.00 4.34 36.72; 1.89 5.43 35.68; 0.00 4.34 34.31; 1.89 5.43 33.27; 1.89 3.24 32.71; 1.89 5.43 31.00; 0.00 6.52 30.44; 0.00 4.34 29.40; 0.00 6.52 28.04; 0.00 4.34 26.99; 1.89 5.43 26.44; 0.00 4.34 24.72; 1.89 5.43 24.16; 1.89 3.25 23.12; 1.89 5.44 21.76; 0.00 6.51 20.69; 0.00 4.33 20.17; 0.00 6.47 18.42; 0.00 4.30 17.90; 1.89 5.44 16.61; 0.00 8.71 40.59; -1.89 9.80 39.53; 1.89 7.62 38.97; 0.00 -0.03 37.28; 1.89 7.62 36.72; 0.00 8.71 35.68; 1.89 7.62 34.31; 0.00 8.71 33.27; 0.00 6.52 32.71; 0.00 8.71 31.00; -1.89 9.80 30.44; 1.89 7.62 29.40; 1.89 9.80 28.04; 1.89 7.62 26.99; 0.00 8.71 26.43; 1.89 7.61 24.72; 0.00 8.71 24.16; 0.00 6.53 23.11; 0.00 8.71 21.74; 0.00 -0.03 20.72; 1.89 7.60 20.13; 3.79 -0.04 18.50; 1.89 7.66 17.90; 0.00 8.73 17.00; 0.00 3.49 6.00; 1.89 3.49 8.08; 0.00 3.49 10.11; 1.89 3.51 12.16; 0.00 3.51 14.17; 0.00 7.42 6.00; 1.89 7.42 8.08; 0.00 7.42 10.11; 1.89 7.40 12.15; 0.00 7.39 14.17; 1.89 5.45 6.00; 0.00 5.45 8.08; 1.89 5.45 10.14; 0.00 5.45 12.21; 1.89 5.44 14.67; 1.89 1.52 6.00; 0.00 1.52 8.08; 1.89 1.52 10.11; 0.00 1.52 12.13; 1.90 1.52 14.15; 1.89 9.39 6.00; 0.00 9.39 8.08; 1.89 9.38 10.11; 0.00 9.38 12.14; 1.89 9.38 14.18"}, "run_times": ["structure search with the learned potential PET-MAD and D3 (97 atoms): 121 s on 16 vCPUs (AMD EPYC).", "r²SCAN+rVV10 relaxation of the stack in our DFT code (97 atoms): 274 s on 16 vCPUs (AMD EPYC).", "r²SCAN+rVV10 gating of the stack with frozen ions in our DFT code (97 atoms): 367 s on 16 vCPUs (AMD EPYC).", "r²SCAN+rVV10 gating of the stack with relaxed ions in our DFT code (97 atoms): 997 s on 32 vCPUs (AMD EPYC).", "r²SCAN+rVV10 dielectric response of the bulk crystal in our DFT code (6 atoms): 47 s on 16 vCPUs (AMD EPYC)."]}